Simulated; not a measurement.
{"formula": "Ba2LaAuO6", "space_group": "Fm-3m", "property": "phonon spectrum", "method": {"name": "harmonic phonons by finite displacements in r²SCAN", "program": "Our DFT code for the forces and phonopy 4.13 for the interpolation, with our own scripts for the force constants and sums", "known_error": "In our tests of r²SCAN, 11 of 136 crystals with a measured structure had an imaginary mode, and in 7 crystals whose lowest mode was at 20i to 73i cm⁻¹, VASP's lay within 9 cm⁻¹ of it."}, "notes": ["The force constants are from frozen waves at 3 distinct wavevectors, on a superlattice that is at least 12 Å across.", "The LO–TO splitting is from Born charges and ε∞ found by perturbation theory in our DFT code with r²SCAN.", "The optical frequencies at Γ are without the shift of the longitudinal modes.", "The zone's boundary is listed only where a wave doubles the cell.", "The dispersion's lines are in the reciprocal axes of the conventional cell, and run from Γ up to the wave that doubles the primitive cell. A point with * is interpolated, which is least sure for the lowest branches, and can make a real mode imaginary. At ζ = 0 the longitudinal modes have their shift for that direction.", "A negative frequency is an imaginary one.", "The values leave out spin–orbit coupling.", "The remaining notes are on the crystal's structure and ground state.", "In our tests on compounds of Rh, Ir, Pd, Pt or Au with oxygen or a halogen, the gap in r²SCAN was typically 30 to 50% narrower than HSE06's, which may itself be too wide."], "caution": "Some of these results are doubtful; see the notes after them.", "structure": {"cell": {"a": 8.601}, "sites": [["Ba", "8c", 0.25, 0.25, 0.25], ["La", "4a", 0, 0, 0], ["Au", "4b", 0.5, 0.5, 0.5], ["O", "24e", 0.2683, 0, 0]], "relaxed_in": "r²SCAN", "starting_structure": "a calculated one from the Open Quantum Materials Database"}, "values": {"has_imaginary_modes": true, "most_imaginary_frequency_cm-1": -74, "most_imaginary_at": "Γ", "highest_frequency_cm-1": 737, "optical_frequencies_at_gamma_cm-1": [-74, -74, -74, 81, 81, 81, 82, 82, 82, 189, 189, 189, 266, 266, 266, 304, 304, 304, 326, 326, 326, 594, 594, 594, 641, 641, 703], "highest_longitudinal_frequency_at_gamma_cm-1": 705, "frequencies_at_zone_boundary_cm-1": {"X": [-20, 53, 53, 62, 64, 64, 101, 101, 123, 127, 162, 162, 173, 183, 183, 257, 257, 282, 282, 284, 331, 331, 347, 377, 596, 596, 598, 641, 671, 696], "L": [63, 63, 73, 77, 77, 82, 87, 105, 105, 110, 110, 158, 173, 173, 173, 248, 281, 281, 289, 289, 326, 326, 340, 374, 614, 614, 644, 644, 683, 737]}, "dispersion_cm-1": {"(ζ, 0, 0)": {"ζ = 0": [-74, -74, -74, 0, 0, 0, 81, 81, 82, 82, 82, 114, 189, 189, 223, 266, 266, 266, 304, 304, 304, 326, 326, 343, 594, 594, 641, 641, 703, 705], "ζ = 1/2*": [-54, 40, 40, 73, 76, 76, 89, 89, 91, 91, 96, 136, 178, 192, 192, 261, 261, 275, 294, 294, 326, 331, 331, 361, 601, 601, 625, 648, 684, 719], "ζ = 1": [-20, 53, 53, 62, 64, 64, 101, 101, 123, 127, 162, 162, 173, 183, 183, 257, 257, 282, 282, 284, 331, 331, 347, 377, 596, 596, 598, 641, 671, 696]}, "(ζ, ζ, 0)": {"ζ = 0": [-74, -74, -74, 0, 0, 0, 81, 81, 82, 82, 82, 114, 189, 189, 223, 266, 266, 266, 304, 304, 304, 326, 326, 343, 594, 594, 641, 641, 703, 705], "ζ = 1/2*": [47, 68, 69, 72, 82, 89, 96, 97, 99, 105, 109, 140, 168, 175, 194, 260, 263, 288, 295, 299, 303, 322, 356, 366, 607, 608, 636, 638, 682, 726], "ζ = 1": [-20, 53, 53, 62, 64, 64, 101, 101, 123, 127, 162, 162, 173, 183, 183, 257, 257, 282, 282, 284, 331, 331, 347, 377, 596, 596, 598, 641, 671, 696]}, "(ζ, ζ, ζ)": {"ζ = 0": [-74, -74, -74, 0, 0, 0, 81, 81, 82, 82, 82, 114, 189, 189, 223, 266, 266, 266, 304, 304, 304, 326, 326, 343, 594, 594, 641, 641, 703, 705], "ζ = 1/4*": [11, 46, 46, 53, 53, 70, 79, 79, 83, 92, 92, 116, 182, 182, 208, 258, 271, 271, 299, 299, 323, 326, 326, 360, 603, 603, 644, 644, 686, 728], "ζ = 1/2": [63, 63, 73, 77, 77, 82, 87, 105, 105, 110, 110, 158, 173, 173, 173, 248, 281, 281, 289, 289, 326, 326, 340, 374, 614, 614, 644, 644, 683, 737]}}, "density_of_states": {"bin_width_cm-1": 40, "percent_of_modes": [1, 17, 15, 6, 10, 0, 8, 11, 7, 4, 0, 0, 0, 0, 1, 10, 4, 4, 2], "percent_imaginary": 0.9}, "mean_frequency_cm-1": null, "zero_point_energy_meV_per_atom": null, "vibrational_entropy_J_per_K_mol_atoms": null, "isochoric_heat_capacity_J_per_K_mol_atoms": null}, "ground_state": {"method": "r²SCAN", "program": "our DFT code", "energy_above_hull_meV_per_atom": 14, "magnetic_order": "none"}, "notes_on_the_results": {"notes": ["There are imaginary modes at 2 of the 3 wavevectors that were calculated. The lowest calculated mode is 74i cm⁻¹ at Γ. It has 100% of its kinetic energy on O. O moves furthest. So the crystal would distort at 0 K, unless zero-point motion prevents it. Heat can make such a structure stable, which harmonic phonons can't show.", "The sums over the modes don't count as values, since they need every mode to be real. With every imaginary mode, which is 0.9% of all, taken as a real one of the same size, the sums over the zone give a mean frequency of 274 cm⁻¹, a zero-point energy of 50.9 meV per atom, and at 298 K an entropy of 28.5 and a heat capacity of 20.8 J/(K·mol of atoms). The lowest gap in the spectrum runs from 223 to 248 cm⁻¹."]}, "run_times": {"this_property": ["Our DFT code, r²SCAN single point (10 atoms, 6×6×6 k-mesh): 8 s on 4 vCPUs (AMD EPYC).", "Our DFT code, r²SCAN single point, 12 runs: from 10 s (10 atoms, 6×6×6 k-mesh) to 22 s (20 atoms, 108 k-points) on 16 vCPUs (AMD EPYC), summing to 3.2 min.", "Our DFT code, r²SCAN DFPT permittivity and Born charges with their ground state (10 atoms, 5×5×5 k-mesh, 7×7×7 k-mesh for the density and further k-points of its own for the field's response): 38 s on 4 vCPUs (AMD EPYC).", "phonopy, phonon spectrum and thermal properties from given force constants (10 atoms): 2 s on 4 vCPUs (AMD EPYC).", "phonopy, phonon density of states from given force constants (10 atoms): 2 s on 4 vCPUs (AMD EPYC).", "phonopy, phonon dispersion from given force constants (10 atoms): 2 s on 4 vCPUs (AMD EPYC).", "Together these used 55 vCPU-minutes."]}}